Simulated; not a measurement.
{"formula": "Sr2SnF8", "space_group": "C2/m", "property": "Seebeck coefficient against doping and temperature", "of": {"carriers": "holes"}, "method": {"name": "Boltzmann equation at a constant relaxation time, on r²SCAN's bands with spin–orbit coupling", "program": "The DFT code and BoltzTraP2 26.3.1", "known_error": "In our only tests with gaps over 1 eV in r²SCAN, on three oxides and TiCoSb, whose gaps reach 2.2 eV, it fell short of all 14 measured coefficients, typically by a third."}, "notes": ["BoltzTraP2 interpolated the bands from 192 k-points that symmetry leaves distinct, and misses further points near the edges by about 1 meV.", "Each mass is that of one parabolic band with as many holes and the same conductivity or Seebeck coefficient.", "While one sign of carrier conducts, the coefficient depends on how the relaxation time changes with energy, and not on its length. The second set of values has scattering in proportion to the density of states, which in doped crystals missed measurements by more, nearly always falling short, and sometimes had the wrong sign.", "Doping only moves the Fermi level in the static crystal's bands, which is crude at 10²¹ per cm³. Phonon drag and polarons are left out, and whether the crystal can be so doped or so heated isn't calculated.", "The remaining notes are on the crystal's structure and ground state.", "The gap of a halide in r²SCAN is typically 25 to 35% too narrow, by our tests."], "caution": "Some of these results are doubtful; see the notes after them.", "structure": {"cell": {"a": 10.153, "b": 7.664, "c": 4.724, "beta": 109.25}, "sites": [["Sr", "4i", 0.3398, 0, 0.6407], ["Sn", "2a", 0, 0, 0], ["F", "4i", 0.1185, 0, 0.7514], ["F", "4i", 0.4098, 0, 0.1911], ["F", "8j", 0.1285, 0.1781, 0.2549]], "relaxed_in": "r²SCAN", "starting_structure": "a calculated one from the Alexandria database"}, "values": {"net_doping_per_cm3": [1e+18, 1e+19, 1e+20, 1e+21], "seebeck_coefficient_microvolt_per_K": {"300 K": [732, 534, 334, 122], "600 K": [779, 581, 382, 184], "900 K": [829, 630, 432, 236]}, "seebeck_coefficient_with_scattering_by_density_of_states_microvolt_per_K": {"300 K": [750, 552, 352, 133], "600 K": [768, 569, 370, 164], "900 K": [800, 602, 403, 202]}, "seebeck_coefficient_by_axis_microvolt_per_K": {"best conducting": {"300 K": [732, 534, 334, 122], "600 K": [778, 579, 381, 182], "900 K": [827, 628, 430, 234]}, "second": {"300 K": [802, 605, 412, 279], "600 K": [944, 746, 548, 348], "900 K": [953, 755, 556, 355]}, "third": {"300 K": [748, 550, 356, 223], "600 K": [938, 740, 543, 350], "900 K": [962, 764, 565, 366]}}, "conductivity_over_relaxation_time_1e18_per_ohm_m_s": {"300 K": [0.0089, 0.088, 0.88, 8.2], "600 K": [0.0056, 0.056, 0.56, 4.9], "900 K": [0.0036, 0.036, 0.35, 3.2]}, "conductivity_over_relaxation_time_by_axis_1e18_per_ohm_m_s": {"best conducting": {"300 K": [0.026, 0.26, 2.6, 24], "600 K": [0.017, 0.17, 1.7, 15], "900 K": [0.011, 0.1, 1.0, 9.5]}, "second": {"300 K": [5.3e-05, 0.00053, 0.0053, 0.054], "600 K": [0.00011, 0.0011, 0.011, 0.12], "900 K": [0.00014, 0.0014, 0.014, 0.14]}, "third": {"300 K": [2.3e-05, 0.00023, 0.0023, 0.019], "600 K": [3.5e-05, 0.00035, 0.0036, 0.038], "900 K": [4.5e-05, 0.00045, 0.0045, 0.047]}}, "fermi_level_below_the_valence_band_top_eV": {"300 K": [-0.18, -0.12, -0.06, 0.02], "600 K": [-0.4, -0.28, -0.16, -0.03], "900 K": [-0.64, -0.46, -0.28, -0.1]}, "conductivity_mass_in_electron_masses": {"300 K": [3.2, 3.2, 3.2, 3.4], "600 K": [5.0, 5.0, 5.1, 5.7], "900 K": [7.9, 7.9, 8.0, 8.7]}, "seebeck_mass_in_electron_masses": {"300 K": [6.4, 6.3, 6.2, 4.6], "600 K": [4.6, 4.6, 4.5, 4.2], "900 K": [4.5, 4.5, 4.5, 4.4]}, "highest_power_factor_over_relaxation_time_1e10_W_per_m_K2_s": {"300 K": 15, "600 K": 17, "900 K": 18}, "doping_at_that_power_factor_per_cm3": {"300 K": 5e+20, "600 K": 9e+20, "900 K": 1e+21}, "seebeck_coefficient_at_that_power_factor_microvolt_per_K": {"300 K": 193, "600 K": 197, "900 K": 236}, "gap_of_these_bands_eV": 5.47}, "ground_state": {"method": "r²SCAN", "program": "dft", "energy_above_hull_meV_per_atom": 8, "magnetic_order": "none"}, "notes_on_the_results": {"notes": ["The bands have a gap of 5.47 eV, against a gap of 5.47 eV without spin–orbit coupling.", "Within 0.3 eV of their top, the valence bands have maxima at Γ (one valley), at Γ (one valley, 0.13 eV lower) and at a point near k = (0.07, 0.13, −0.11) (2 valleys, 0.20 eV lower). Here k is in the reciprocal axes of the conventional cell. Valleys with a barrier of under 15 meV between them count as one.", "The values without an axis are for grains of all orientations side by side. In so low a symmetry the axes are the conductivity's principal ones, which are found anew at each doping and temperature. It can conduct under 5% as well along the second and along the third as it does at best, so the coefficient there is of little use.", "The highest power factor is sought among the dopings of 10¹⁷ to 10²¹ per cm³ that give the coefficient the carriers' own sign, and leave the Fermi level within 0.5 eV of the gap. At 900 K it is still rising at one of those limits."]}, "run_times": {"this_property": ["r²SCAN+SOC single point with band energies, 3 runs (11 atoms, 60 k-points): from 10 s (bands at 12 k-points) to 22 s (bands at 146 k-points) on 16 vCPUs (AMD EPYC), summing to 49 s.", "BoltzTraP2, band interpolation and Boltzmann transport (11 atoms, 9 bands, 192 irreducible k-points): 5 s on 4 vCPUs (Intel Xeon).", "BoltzTraP2, band interpolation and search for valleys (11 atoms, 9 bands, 192 irreducible k-points): 3 s on 4 vCPUs (Intel Xeon).", "Together these used 14 vCPU-minutes."]}}